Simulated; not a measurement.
{"formula": "Na6GaAs3", "space_group": "P-1", "property": "effective masses", "method": {"name": "r²SCAN without spin–orbit coupling or phonons, as the bare bands' conductivity masses, averaged over each edge's carriers at 300 K", "program": "The DFT code and BoltzTraP2 26.3.1", "known_error": "In our tests against HSE06 with spin–orbit coupling, r²SCAN's mean masses were 8% off for the electrons of 12 semiconductors and 13% off for the holes of nine, which were mostly too light."}, "notes": ["A carrier's mass is the harmonic mean over directions.", "The distance to the next band is the least at one k-point, among the states within 0.1 eV of the edge.", "Coordinates of k are in the reciprocal axes of the conventional cell.", "The remaining notes are on the crystal's structure and ground state.", "The gap in r²SCAN is typically 20 to 30% too narrow, by our tests."], "caution": "Some of these results are doubtful; see the notes after them.", "structure": {"cell": {"a": 8.112, "b": 8.173, "c": 17.173, "alpha": 94.27, "beta": 95.11, "gamma": 119.7}, "sites": [["Na", "2i", 0.0209, 0.3269, 0.0664], ["Na", "2i", 0.0465, 0.7286, 0.3028], ["Na", "2i", 0.0982, 0.0766, 0.1958], ["Na", "2i", 0.1648, 0.4745, 0.4329], ["Na", "2i", 0.2129, 0.9278, 0.6981], ["Na", "2i", 0.2257, 0.2272, 0.5587], ["Na", "2i", 0.2483, 0.8741, 0.5013], ["Na", "2i", 0.2876, 0.6558, 0.8021], ["Na", "2i", 0.3143, 0.0174, 0.0595], ["Na", "2i", 0.3643, 0.7423, 0.1953], ["Na", "2i", 0.3736, 0.6246, 0.999], ["Na", "2i", 0.4465, 0.4659, 0.3067], ["Ga", "2i", 0.2912, 0.2931, 0.8739], ["Ga", "2i", 0.4525, 0.122, 0.3744], ["As", "2i", 0.0092, 0.3197, 0.8816], ["As", "2i", 0.15, 0.1117, 0.3801], ["As", "2i", 0.2366, 0.5922, 0.618], ["As", "2i", 0.3052, 1.005, 0.8821], ["As", "2i", 0.4094, 0.4135, 0.1309], ["As", "2i", 0.4457, 0.8206, 0.3711]], "relaxed_in": "r²SCAN", "starting_structure": "a calculated one from the Open Quantum Materials Database"}, "values": {"electron_mass_mₑ": 0.17, "electron_masses_by_direction_mₑ": {"at 7° from a": 0.13, "at 10° from the normal to the ac plane": 0.14, "at 2° from the normal to the ab plane": 0.34}, "electron_density_of_states_mass_mₑ": 0.18, "effective_density_of_conduction_states_at_300_K_per_cm3": 1.9e+18, "conduction_bottom_at": "Γ", "distance_to_the_next_conduction_band_eV": 0.38, "hole_mass_mₑ": 2.4, "hole_masses_by_direction_mₑ": {"at 4° from a": 1.2, "at 9° from the normal to the ac plane": 2.5, "normal to the ab plane": 37}, "hole_density_of_states_mass_mₑ": 5.6, "effective_density_of_valence_states_at_300_K_per_cm3": 3.3e+20, "valence_top_at": "zone-boundary point k = (0.5, −0.5, 0)", "distance_to_the_next_valence_band_eV": 0.0}, "ground_state": {"method": "r²SCAN", "program": "dft", "energy_above_hull_meV_per_atom": 0, "magnetic_order": "none"}, "notes_on_the_results": {"notes": ["HSE06 puts the valence top at Γ, so the holes' masses may differ from these.", "With spin–orbit coupling the valence top is at Γ, so the holes' masses may differ from these."]}, "run_times": {"this_property": ["r²SCAN single point with band energies, 7 runs (40 atoms, 12 k-points): from 9 s (bands at 1 k-point) to 3.4 min (bands at 271 k-points) on 16 vCPUs, summing to 13 min.", "BoltzTraP2, band interpolation and Boltzmann transport (40 atoms, 12 bands, 776 irreducible k-points): 31 s on 4 vCPUs (AMD EPYC).", "Together these used 3.5 vCPU-hours."]}}